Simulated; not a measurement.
{"step": "CH3CH(CH3)NC(CH3)NC(CH3)CH3* + O* → CH3CH(CH3)NC(CH3)NC(CH2)CH3* + OH*", "face": "Cu(111)", "about": "Part of a network of reactions for the thermal atomic layer deposition of Cu on itself. The slab was cut from the crystal at rev-vdW-DF2's lattice (a = 3.608 Å), and is 6.2 Å thick, with its lowest 50% of atoms held. In rev-vdW-DF2's tests of this slab with Cl, CO and an adatom, a finer k-mesh than the energies' moved an energy of adsorption by up to 0.02 eV (1.4%), a wider cell (where the site was the same) by 0.03 eV (2.2%), and more held layers by 0.04 eV (3.0%), where the percentages are of those energies' mean size.", "method": "Plane-wave PAW DFT in our DFT code. rev-vdW-DF2 made the structures and vibrations, from starts that learned potentials proposed, and r²SCAN+rVV10, optB88-vdW and RPBE are single points on those structures. optB88-vdW is close kin to rev-vdW-DF2, so their agreement shows little, and RPBE has no dispersion, so it binds large fragments too weakly. A star marks what is adsorbed. Each fragment is alone in its cell on a clean face, where a film that grows is crowded and rough. Energies are electronic, with no zero-point energy unless they say so. The slab is Cu100, with its lowest 50 atoms held, in a cell of 1.41 nm² by 25 Å, with a dipole correction. Its k-mesh is 2×2 shifted for structures and 3×3 shifted for energies, which are extrapolated from a Gaussian smearing of 0.2 eV. Each energy had a search for lower electronic states. rev-vdW-DF2's also tested for a magnet, and the other methods have spin only where it found one. Wavenumbers are with the slab held still, so by the reduced mass the stretch of a bond to one of its atoms is too low, by up to about half where that atom is much the lighter. Reactants and products are each at their lowest found, and apart, from runs that aren't among those timed here. Atoms count as bonded within 1.22 times the sum of their covalent radii plus 0.1 Å, and hollows of different stacking aren't told apart.", "search": "The learned potential PET-MAD began 18 scans and 40 guesses with the bonds half made, and refined the lowest, which it also tried at 24 other places. Another learned potential climbed from 32 copies of the lowest tops. DFT tried 3 of the lowest paths, and a lower one may exist. Moves between sites and conformers are taken to be faster than the step. One calculator jumped between all these structures, which is the likely cause of any warning on its trajectory's energy.", "known_errors": ["Against 15 barriers of small molecules on Ru, Rh, Ir and NiAl, derived from measurements (three are those of functionals that match molecular beams, one of them RPBE), the mean absolute error was 0.41 eV (46% of the mean size) in rev-vdW-DF2, 0.50 (55%) in r²SCAN+rVV10, 0.35 (39%) in optB88-vdW and 0.16 (18%) in RPBE. On average rev-vdW-DF2 put the 7 from the gas 0.56 eV (77%) too low, the 5 splittings on the surface 0.29 eV (31%) too low and the 3 recombinations 0.28 eV (22%) too high. In rev-vdW-DF2, 29 differences between them of over 0.2 eV (0.87 on average) were 58% off, and 86% had the right sign. So rev-vdW-DF2 missed our pass mark (0.2 eV and 25%, with differences under 50% off and 85% right in sign). RPBE met it. Trends between faces are barely tested. No measured case had a halogen, a precursor or a large ligand, or was on Mo or a silicide.", "A random 162 steps were searched again on PET-MAD alone, about three times as hard and from another seed. In rev-vdW-DF2 its top was over 0.1 eV lower (about 14% of a typical barrier) in 24, and that much higher in 11. Only 10 of the lower ones were converged saddles that lead to the products, and those were at most 0.5 eV lower.", "As a test of the program alone, VASP made r²SCAN+rVV10 single points on the same structures for 1099 steps of smaller fragments without spin. Its barriers differed from our DFT code's by a mean 0.004 eV (0.6% of their mean size), and by at most 0.03."], "outcome": "The top is a saddle that was converged on DFT's forces, with a negative curvature along its mode. DFT relaxations from its two sides gave the structures before and after it. Those could stop at 0.05 eV/Å, so either may be a shelf and no true minimum.", "top_above_the_reactants_eV": {"rev-vdW-DF2": 0.08, "r²SCAN+rVV10": 0.22, "optB88-vdW": 0.06, "RPBE": -0.09, "range": "0.31 eV, 276% of their mean size (0.16 eV without RPBE)"}, "reaction_energy_eV": {"rev-vdW-DF2": -0.72, "r²SCAN+rVV10": -0.82, "optB88-vdW": -0.7, "RPBE": -0.67, "range": "0.15 eV, 21% of their mean size (0.12 eV without RPBE)", "signs": "agree"}, "rates": {"about": "By transition-state theory, at kT/h over the highest in free energy of the top and the two sides, with no tunnelling, diffusion or count of equivalent paths. Where two fragments meet, a constant is per site, and is to be multiplied by both coverages. The adsorbate's atoms vibrate harmonically on a rigid slab, with imaginary modes and those under 50 cm⁻¹ raised to that, which understates the entropy of what is loosely bound.", "°C": [200, 300, 400], "forward": {"rev-vdW-DF2_zero_point_change_to_the_top_eV": -0.11, "rev-vdW-DF2_prefactor_over_the_top_at_300_°C_per_s": "7.9e+12", "log10_rate_constant_per_s": {"rev-vdW-DF2": [13.0, 13.1, 13.1], "r²SCAN+rVV10": [11.8, 12.0, 12.2], "optB88-vdW": [13.0, 13.1, 13.1], "RPBE": [13.0, 13.1, 13.1], "range": [1.2, 1.1, 0.9], "range_without_RPBE": [1.2, 1.1, 0.9]}}, "backward": {"rev-vdW-DF2_zero_point_change_to_the_top_eV": -0.1, "rev-vdW-DF2_prefactor_over_the_top_at_300_°C_per_s": "2.1e+12", "log10_rate_constant_per_s": {"rev-vdW-DF2": [4.7, 6.0, 7.0], "r²SCAN+rVV10": [2.4, 4.1, 5.3], "optB88-vdW": [4.9, 6.3, 7.2], "RPBE": [5.2, 6.5, 7.4], "range": [2.8, 2.4, 2.1], "range_without_RPBE": [2.5, 2.2, 1.9]}}}, "in_rev-vdW-DF2": {"apart": {"CH3CH(CH3)NC(CH3)NC(CH3)CH3*": "C to 1 Cu; N to 2 Cu; N to 1 Cu", "O*": "O to 3 Cu", "CH3CH(CH3)NC(CH3)NC(CH2)CH3*": "C to 1 Cu; N to 2 Cu; N to 1 Cu", "OH*": "O to 3 Cu"}, "along_the_path": {"before": {"eV_against_the_top_on_the_structures_mesh": -0.18, "parting_C1–H2_Å": 1.11, "forming_H2–O27_Å": 2.12, "bonded": "N to 1 Cu (×2); O to 3 Cu"}, "top": {"eV_against_the_top_on_the_structures_mesh": 0.0, "parting_C1–H2_Å": 1.29, "forming_H2–O27_Å": 1.35, "bonded": "N to 1 Cu (×2); O to 3 Cu"}, "after": {"eV_against_the_top_on_the_structures_mesh": -0.45, "parting_C1–H2_Å": 2.08, "forming_H2–O27_Å": 0.98, "bonded": "N to 1 Cu (×2); O to 3 Cu"}}, "at_the_top": {"bonds_to_the_slab_Å": {"N10–Cu(s)": [2.11], "N16–Cu(s)": [2.01], "O27–Cu(s)": [1.95, 1.95, 1.95]}, "own_bonds_Å": {"C1–H2": 1.29, "C1–C5": 1.42, "C5–C6": 1.5, "C5–N10": 1.35, "N10–C11": 1.38, "C11–C12": 1.52, "C11–N16": 1.31, "N16–C17": 1.49, "C17–C19": 1.53, "C17–C23": 1.53}, "bader_charge_e": -1.0, "bader_charges_e": {"C1": -0.14, "C5": 0.49, "C6": -0.01, "N10": -1.14, "C11": 1.01, "C12": 0.03, "N16": -1.11, "C17": 0.32, "C19": 0.02, "C23": 0.02, "O27": -1.03}, "work_function_eV": {"clean": 5.04, "with_it": 3.82}, "d_band_centre_of_the_bonded_atoms_when_clean_eV": -2.45, "largest_move_of_a_slab_atom_Å": 0.23, "wavenumbers_cm-1": "915i 43 62 75 77 93 138 142 150 166 173 188 196 232 243 272 286 315 329 350 380 413 428 479 499 560 574 602 678 731 775 810 873 894 907 931 946 955 997 1008 1011 1060 1112 1116 1155 1250 1258 1268 1299 1318 1321 1344 1348 1355 1367 1385 1405 1411 1417 1422 1431 1440 1451 1455 1495 1533 2715 2891 2924 2939 2939 2981 2989 2998 3000 3000 3010 3027 3044 3078 3081", "structure_Å": "C1 0.00 0.00 3.41; H2 0.36 0.70 2.39; H3 -1.02 0.35 3.59; H4 0.73 0.31 4.17; C5 0.16 -1.31 2.89; C6 1.52 -1.92 2.91; H7 1.62 -2.76 2.21; H8 2.32 -1.18 2.73; H9 1.69 -2.33 3.93; N10 -0.84 -2.01 2.30; C11 -2.08 -2.07 2.89; C12 -2.11 -2.01 4.40; H13 -2.43 -1.02 4.76; H14 -2.81 -2.74 4.81; H15 -1.12 -2.21 4.82; N16 -3.15 -2.30 2.17; C17 -4.48 -2.54 2.78; H18 -5.16 -2.54 1.89; C19 -4.64 -3.94 3.37; H20 -4.27 -4.69 2.66; H21 -4.10 -4.07 4.32; H22 -5.70 -4.14 3.56; C23 -5.03 -1.40 3.65; H24 -4.81 -0.43 3.19; H25 -4.64 -1.41 4.67; H26 -6.13 -1.50 3.71; O27 0.65 1.31 1.23; Cu(s) -0.60 -2.36 0.23; Cu(s) -3.16 -2.34 0.16; Cu(s) 0.67 -0.18 -0.03; Cu(s) -0.69 2.14 0.09; Cu(s) 2.02 2.13 0.10"}}, "notes": ["Whatever has over nine atoms other than H is in a wider cell than the rest. Each energy is taken against its own cell's clean slab.", "In RPBE the top lies below the reactants or the products, so the barrier is only the rise to the higher of those."], "run_times": ["a search for a fragment's poses with the learned potential PET-MAD (126 atoms): 1,494 s on 16 vCPUs (AMD EPYC).", "a search for a step's saddles with the learned potential PET-MAD (127 atoms): 2,368 s on 16 vCPUs (Intel Xeon).", "rev-vdW-DF2 search for a saddle and its ends in our DFT code, with the learned potential PET-MAD choosing the steps (127 atoms): 4,944 s on 16 vCPUs (Intel Xeon).", "rev-vdW-DF2 relaxation of a slab in our DFT code (100 atoms): 52 s on 16 vCPUs (AMD EPYC).", "rev-vdW-DF2 single point on a slab in our DFT code, with a search for lower electronic states, 3 runs (100 to 127 atoms): 39 to 812 s each on 16 vCPUs (AMD EPYC, Intel Xeon).", "r²SCAN+rVV10 single point on a slab in our DFT code, with a search for lower electronic states, 2 runs (100 to 127 atoms): 264 to 273 s each on 16 vCPUs (AMD EPYC).", "optB88-vdW single point on a slab in our DFT code, with a search for lower electronic states, 2 runs (100 to 127 atoms): 119 to 194 s each on 16 vCPUs (AMD EPYC, Intel Xeon).", "RPBE single point on a slab in our DFT code, with a search for lower electronic states, 2 runs (100 to 127 atoms): 105 to 118 s each on 16 vCPUs (Intel Xeon).", "searches for saddles and their ends with a learned potential, and not DFT (127 atoms): 27 s on one shared H100.", "rev-vdW-DF2 force constants of an adsorbate by finite differences in our DFT code, 5 runs (127 atoms): 1,062 to 2,698 s each on 16 vCPUs (AMD EPYC, Intel Xeon)."]}